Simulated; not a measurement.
{"formula": "KEuMnH6", "space_group": "F-43m", "property": "magnetic ground state among collinear orders", "method": {"name": "r²SCAN", "program": "dft", "known_error": "On insulators without a U in our tests, it told rightly whether a magnet has a net moment or is an antiferromagnet in 124 of 135, missed measured ordered moments by 0.4 μB on average, and gave an order to 9 of 22 that really have none. Its competing phases and elements may have used any of our builds. Put on one zero, their energies agreed within 0.13 meV per atom in nine of ten, but about one magnetic run in fifty ended in another state."}, "notes": ["The moments are spins alone, and a site's is that within a sphere whose radius is about 0.4 of its atom's shortest bond.", "r²SCAN can make the volume of a compound of divalent Eu 5% too small.", "r²SCAN puts europium's filled 4f states too high, so the real gap may be much wider than r²SCAN's."], "caution": "Some of these results are doubtful; see the notes after them.", "values": {"magnetic_order": "ferrimagnetic", "kind_of_order_is_decided_in_this_method": true, "net_moment_μB_per_formula_unit": 5.0, "magnetisation_T": 0.54, "site_moments_μB": {"Eu": 6.74, "Mn": -1.49}, "list_of_orders_from_another_structure_or_filling": [{"order": "spins opposed in 2/3 of the Mn–Mn pairs at 5.37 Å, 2/3 of the Eu–Eu pairs at 5.37 Å and half of the Eu–Mn pairs at 3.29 Å", "energy_meV_per_magnetic_atom": -163}, {"order": "spins opposed in half of the Mn–Mn pairs at 5.37 Å, half of the Eu–Eu pairs at 5.37 Å and 1/4 of the Eu–Mn pairs at 3.29 Å", "energy_meV_per_magnetic_atom": -151}, {"order": "spins opposed in half of the Mn–Mn pairs at 5.37 Å, none of the Eu–Eu pairs at 5.37 Å and 1/4 of the Eu–Mn pairs at 3.29 Å", "energy_meV_per_magnetic_atom": -104}, {"order": "the ground state's order (spins opposed in none of the Mn–Mn pairs at 5.37 Å, none of the Eu–Eu pairs at 5.37 Å and all of the Eu–Mn pairs at 3.29 Å)", "energy_meV_per_magnetic_atom": -79}, {"order": "parallel spins", "energy_meV_per_magnetic_atom": 0}]}, "structure": {"cell": {"a": 7.561}, "sites": [["K", "4a", 0, 0, 0], ["Eu", "4b", 0.5, 0.5, 0.5], ["Mn", "4c", 0.25, 0.25, 0.25], ["H", "24g", 0.0314, 0.25, 0.25]], "relaxed_in": "r²SCAN", "starting_structure": "a calculated one, made by putting other elements into a structure from the Materials Project or the Crystallography Open Database and relaxing it with the learned potential PET-OMat"}, "ground_state": {"method": "r²SCAN", "program": "dft", "energy_above_hull_meV_per_atom": 31}, "notes_on_the_results": {"notes": ["By their coarse meshes of k-points, the list's energies can be several meV off.", "Spins are opposed in all of the Eu–Mn pairs at 3.27 Å.", "This is the lowest state found from 12 collinear starts. The list's distances and energies, per Eu or Mn atom, are from rougher runs with fewer k-points, on the structure to which parallel spins first relaxed. With the two compared states relaxed and with the full k-points, this state lies 46 meV per Eu or Mn atom below parallel spins. The order that is lowest in the list ends 17.1 meV per Eu or Mn atom above this one. The list leaves out further states, from −103 up.", "Parallel spins gain 138 meV per Eu or Mn atom by a distortion that changes the crystal's symmetry, to which an opposed order led, and the comparison allows for that.", "A distortion to a lower symmetry strains the crystal by up to 1.0% and shifts atoms by up to 0.03 Å, which is averaged out in the structure that is given. Before that averaging, Eu has 12 H at 2.66 to 2.71 Å.", "The list is from before parallel spins gained 138 meV per Eu or Mn atom, so its differences hold much of that gain, and aren't couplings of the spins."]}}